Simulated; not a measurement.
{"formula": "Rb2TcI4Br2", "space_group": "I4/mmm", "property": "electric field gradients and quadrupole couplings", "method": {"name": "r²SCAN+rVV10", "program": "dft", "known_error": "In our tests on 74 crystals, none a known magnet or with a U, 83 quadrupole couplings lay typically 10% from the measured ones, but small ones can be far off, and in four salts with nearly degenerate d orbitals Fe's Mössbauer splittings were mostly 1.6 to 3 times too large."}, "notes": ["The gradients are for atoms at rest. Vzz is the tensor's principal value of largest size. A coupling is the size of eQVzz/h, for the isotope's tabulated quadrupole moment Q (Stone, IAEA, INDC(NDS)-0833, 2021).", "Spin–orbit coupling is left out, which can move the gradients at and beside I. In our tests it moved some heavy elements' by next to nothing, and Bi's in Bi₂Se₃ by over half.", "The gradients are those of the magnetic state, whose order, uneven filling of the orbitals or slight distortion can give a site a gradient or an asymmetry that the structure's symmetry forbids. Where it makes a site's atoms differ, the largest is given. An NQR line leaves out the hyperfine field of that order, which would split it.", "The remaining notes are on the crystal's structure and ground state.", "Without a U, the gap in r²SCAN+rVV10 of a compound with moments on an open d shell can be several times too narrow.", "With spin–orbit coupling a gap in r²SCAN+rVV10 is usually too narrow, so it needn't be nearer the real one than the gap without.", "r²SCAN+rVV10 can choose the wrong magnetic order, or give one to a crystal that really has none."], "values": {"sites": {"Rb": {"Vzz_1e21_V_per_m2": -0.39, "asymmetry": 0.05, "isotope": "87Rb", "quadrupole_coupling_size_MHz": 1.27, "highest_NQR_line_MHz": 0.635}, "Tc": {"Vzz_1e21_V_per_m2": -2.64, "asymmetry": 0.06, "isotope": "99Tc", "quadrupole_coupling_size_MHz": 8.22, "highest_NQR_line_MHz": 1.37}, "I": {"Vzz_1e21_V_per_m2": 47.9, "asymmetry": 0.07, "isotope": "127I", "quadrupole_coupling_size_MHz": 796, "highest_NQR_line_MHz": 239}, "Br": {"Vzz_1e21_V_per_m2": 31.0, "asymmetry": 0.0, "Vzz_axis": "along c (towards a neighbouring Tc)", "isotope": "79Br", "quadrupole_coupling_size_MHz": 232, "highest_NQR_line_MHz": 116}}}, "structure": {"cell": {"a": 7.909, "c": 10.614}, "sites": [["Rb", "4d", 0, 0.5, 0.25], ["Tc", "2a", 0, 0, 0], ["I", "8h", 0.2452, 0.2452, 0], ["Br", "4e", 0, 0, 0.2367]], "relaxed_in": "r²SCAN+rVV10", "starting_structure": "a calculated one, made by putting other elements into a structure from the Materials Project or the Crystallography Open Database and relaxing it with the learned potential PET-OMat"}, "ground_state": {"method": "r²SCAN+rVV10", "program": "dft", "energy_above_hull_meV_per_atom": 7, "magnetic_order": "antiferromagnetic"}, "notes_on_the_results": {"notes": ["By Löwdin's projections, Br's p orbital along the axis of Vzz holds 1.62 electrons, and the two across it 1.91 each on average. These counts move charge from anions to cations, so they compare only between sites with like neighbours, and to about 0.03 electron. In our tests such counts followed large changes of a gradient, but not always those of about 10%."]}, "run_times": {"this_property": ["r²SCAN+rVV10 single point with electric field gradients (18 atoms, 64 k-points, spin-polarised): 63 s on 16 vCPUs (Intel Xeon).", "r²SCAN+rVV10 single point (18 atoms, 64 k-points, spin-polarised): 83 s on 16 vCPUs (Intel Xeon).", "Together these used 39 vCPU-minutes."]}}